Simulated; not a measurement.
{"formula": "BaSnS2", "space_group": "P2_1/c", "property": "the gap and the moments in a hybrid functional", "method": {"name": "a hybrid functional, starting from the crystal as relaxed in r²SCAN+rVV10", "program": "dft", "settings": {"hybrid": "B3LYP"}, "run_in": "B3LYP", "as_run": ["The DFT code calculated the crystal as relaxed in r²SCAN+rVV10, with no atom moved, in B3LYP, which has 20% exact exchange at every range, with parameters fitted to molecules."], "in_general": "Bands and any moments are made self-consistent in the hybrid from the ground state's magnetic order, with atoms held and without spin–orbit coupling. The less a crystal screens, the more exact exchange it needs. In our tests against 125 nonmagnetic solids' measured gaps, HSE06 was mostly nearer where PBE0 gave under 5 eV, which averaged 0.5 too wide. PBE0 was nearer above. Beyond 6.5 eV both fell short. The DFT code gives the levels and the moments, and our own scripts find the band edges among them."}, "notes": ["The DFT code calculated the crystal as relaxed in r²SCAN+rVV10, with no atom moved, in B3LYP, which has 20% exact exchange at every range, with parameters fitted to molecules."], "structure": {"cell": {"a": 6.102, "b": 12.155, "c": 6.262, "beta": 97.26}, "sites": [["Ba", "4e", 0.063, 0.1188, 0.2594], ["Sn", "4e", 0.4527, 0.6317, 0.6979], ["S", "4e", 0.1311, 0.125, 0.7669], ["S", "4e", 0.4221, 0.6605, 0.1061]], "relaxed_in": "r²SCAN+rVV10", "starting_structure": "a measured one from the Crystallography Open Database"}, "values": {"band_gap_by_B3LYP_in_eV": 2.89}, "notes_on_the_results": {"notes": ["Band gap (B3LYP): 2.89 eV, indirect, from a point near k = (0.46, 0, −0.36) to the zone-boundary point k = (0.5, 0, 0). The least direct gap is 3.03 eV, at the zone-boundary point k = (0.5, 0, 0). r²SCAN+rVV10's own gap is 2.02 eV, and its least direct gap is 2.16 eV. Here k is in the reciprocal axes of the conventional cell."]}, "run_times": {"this_calculation": ["B3LYP single point with band energies (16 atoms, 20 k-points, bands at 7 k-points): 35 s on 16 vCPUs (AMD EPYC)."]}}